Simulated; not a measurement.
{"formula": "Ag3Sb4Te8", "space_group": "C2/m", "property": "relaxed structure and formation energy", "method": {"name": "r²SCAN+rVV10", "program": "dft", "known_error": "On compounds with a large volume per atom in our tests, it missed measured formation enthalpies by 0.06 eV per atom and volumes by 1.7% on average. Its competing phases and elements may have used any of our builds. Put on one zero, their energies agreed within 0.13 meV per atom in nine of ten, but about one magnetic run in fifty ended in another state."}, "notes": ["A learned potential took the relaxation's first steps, and DFT finished it. No distortion of lower symmetry was looked for, except any that an order of spins or orbitals brings, so the crystal may be unstable against one.", "The values with spin–orbit coupling rest on a further run, with no atom moved. All the others leave it out.", "The hull is built from a list of measured and predicted phases of these elements, in the same method. Most of those were relaxed by a learned potential and then loosely by DFT, which in a few left the potential's cell as it was.", "In our tests the cohesive energies of 22 transition metals missed by 0.4 eV per atom on average, and a compound carries its elements' errors in proportion.", "The states at the Fermi level are averaged over about 0.1 eV.", "A label such as Ag1 counts that element's sites, in the structure's order.", "The formation energy is relative to fcc Ag, rhombohedral Sb and trigonal Te.", "Our list of phases has no other structure of this formula, so none was compared."], "values": {"formation_energy_eV_per_atom": -0.068, "energy_above_hull_meV_per_atom": 45, "cohesive_energy_eV_per_atom": 2.78, "band_gap_eV": 0.0, "states_at_fermi_level_per_eV_per_atom": 0.45, "unenhanced_sommerfeld_coefficient_mJ_per_K2_per_mol_of_atoms": 1.05, "density_g_per_cm3": 6.97, "volume_Å3_per_atom": 29.08, "magnetic_order": "none", "formation_energy_with_spin_orbit_eV_per_atom": -0.062, "band_gap_with_spin_orbit_eV": 0.0, "states_at_fermi_level_with_spin_orbit_per_eV_per_atom": 0.46, "dimensions_of_bonding": 3, "is_polar": false, "nearest_neighbours_Å": {"Ag–Te": 2.94, "Sb–Te": 3.0}, "neighbours": {"Ag1": "6 Te (2 at 2.94, 2 at 2.96 and 2 at 2.98 Å) [AgTe₆ octahedron]", "Ag2": "6 Te (2 at 3.00, 2 at 3.01 and 2 at 3.02 Å) [AgTe₆ octahedron]", "Sb1 and Sb2": "6 Te at 3.05 to 3.07 Å [SbTe₆ octahedron]", "Sb3": "6 Te (2 at 3.00, 2 at 3.01 and 2 at 3.02 Å) [SbTe₆ octahedron]", "Te1": "3 Ag (1 at 2.96 and 2 at 3.00 Å) and 3 Sb (2 at 3.02 and 1 at 3.06 Å)", "Te2": "3 Sb (2 at 3.00 and 1 at 3.06 Å) and 2 Ag at 3.02 Å", "Te3": "3 Ag (1 at 2.94 and 2 at 3.01 Å) and 2 Sb at 3.05 Å", "Te4": "1 Ag at 2.98 Å and 4 Sb (2 at 3.01 and 2 at 3.07 Å)"}, "lowest_mixture_of_other_formulas": [{"formula": "AgSb6Te10", "space_group": "R-3m", "share_of_atoms": 0.756, "formation_energy_eV_per_atom": -0.124, "structure_is_by_analogy": true}, {"formula": "Ag2Te", "space_group": "P2_1/c", "share_of_atoms": 0.233, "formation_energy_eV_per_atom": -0.081, "structure_is_from": "the Materials Project"}, {"formula": "Te", "share_of_atoms": 0.011}], "energy_above_that_mixture_meV_per_atom": 45}, "structure": {"cell": {"a": 11.987, "b": 12.041, "c": 8.497, "beta": 134.65}, "sites": [["Ag", "2a", 0, 0, 0], ["Ag", "4e", 0.25, 0.25, 0], ["Sb", "2b", 0, 0.5, 0], ["Sb", "2c", 0, 0, 0.5], ["Sb", "4f", 0.25, 0.25, 0.5], ["Te", "4g", 0, 0.246, 0], ["Te", "4h", 0, 0.254, 0.5], ["Te", "4i", 0.248, 0, 0.0053], ["Te", "4i", 0.2525, 0, 0.492]], "relaxed_in": "r²SCAN+rVV10", "before_relaxation": {"source": "a calculated one from the Alexandria database", "space_group": "C2/m", "cell": {"a": 12.123, "b": 12.197, "c": 8.596, "beta": 134.62}, "sites": [["Ag", "2a", 0, 0, 0], ["Ag", "4e", 0.25, 0.25, 0], ["Sb", "2b", 0, 0.5, 0], ["Sb", "2c", 0, 0, 0.5], ["Sb", "4f", 0.25, 0.25, 0.5], ["Te", "4g", 0, 0.2464, 0], ["Te", "4h", 0, 0.2523, 0.5], ["Te", "4i", 0.2464, 0, 0.0028], ["Te", "4i", 0.2515, 0, 0.4928]]}}, "notes_on_the_results": {"notes": ["Through its 6 Te, Ag1 shares edges with 4 Ag and 6 Sb, and corners with 6 Sb. Through its 6 Te, Ag2 shares edges with 2 Ag and 8 Sb, and corners with 6 Ag (Ag–Te–Ag 178°). Through its 6 Te, Sb1 shares edges with 4 Ag and 6 Sb, and corners with 6 Ag. Through its 6 Te, Sb2 shares edges with 6 Ag and 6 Sb. Through its 6 Te, Sb3 shares edges with 6 Ag and 4 Sb, and corners with 6 Sb (Sb–Te–Sb 177 to 178°).", "The relaxed crystal is itself among the listed phases, one from Alexandria.", "No lower state came from starting with parallel spins."]}, "run_times": {"relaxation_and_ground_state": ["The learned potential PET-MAD, first guess at the structure, which DFT may not use (15 atoms): 12 s on 4 vCPUs (AMD EPYC).", "r²SCAN+rVV10 single point, 4 runs (15 atoms): from 5 s (75 k-points, light settings) to 16 s (75 k-points, spin-polarised, light settings) on 16 vCPUs, summing to 42 s.", "r²SCAN+rVV10 single point (15 atoms, 200 k-points): 3 s on one H100 GPU.", "r²SCAN+rVV10 relaxation (15 atoms, 96 k-points, 5 steps): 13 s on 16 vCPUs (AMD EPYC).", "r²SCAN+rVV10 relaxation (15 atoms, 200 k-points, 4 steps): 4 s on one H100 GPU.", "r²SCAN+rVV10 single point with band energies (15 atoms, 5×5×5 k-mesh, bands at 150 k-points): 4 s on one H100 GPU.", "r²SCAN+rVV10 single point with density of states (15 atoms, 48 k-points, 384-point k-mesh for the density of states): 3 s on one H100 GPU.", "r²SCAN+rVV10+SOC single point with density of states (15 atoms, 48 k-points, 384-point k-mesh for the density of states): 5 s on one H100 GPU.", "Together these used 15 vCPU-minutes and 19 s of an H100."]}}